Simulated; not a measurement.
{"subject": "Diffusion of one Mg adatom at a close-packed step of fcc Co(100)", "series": ["Adatoms at a close-packed step of fcc Co(100), in which the adatom changes", "Mg adatoms at a close-packed step of metals' fcc (100) faces, in which the substrate's metal changes"], "substrate": "The cell has Co₈₀ and one adatom, in 10.06 × 11.52 Å at 84°, and is 23.1 Å high. It was cut from the fcc crystal (a = 3.557 Å in RPBE), with close-packed rows along x, and its lowest 40 atoms are held. The slab is the vicinal (9 1 1) face, whose straight steps have no kinks and lie only four or five rows apart. In RPBE the slab's moments of over 0.3 μB are all parallel. The clean slab was relaxed in each semilocal method, also from one random shake, which found nothing lower by over 0.02 eV. No other reconstruction was tried, whatever the real face does.", "method": {"RPBE": "Plane-wave PAW in the DFT code, with a cutoff of 420 eV (the middle of a smooth one), 3 × 3 k-points centred on Γ, Gaussian smearing of 0.15 eV extrapolated to zero, and a dipole correction. Spin is collinear, with a free moment. Each site and saddle is converged to 0.03 eV/Å on DFT's own forces, and each saddle's DFT curvature along its path is negative or nearly zero, unless a doubt says otherwise. Forces had an SCF tolerance of 1e-6 eV an atom, which is looser than the default. Each energy had the default, and the program's search for lower electronic states. In a magnetic slab that search keeps the order of the slab's moments.", "r²SCAN+rVV10": "Converged in the same way at its own lattice constant (-1.5%), with a cutoff of 510 eV. Its points began at RPBE's, and it had no search of its own for other sites or paths.", "search": "The learned potential PET-OMat-S v1.0.0, corrected to this case's 254 RPBE points, proposed the structures. From 18 unlike places it found 7 sites and traced 6 paths between sites, and 4 exchanges with one surface atom, of which DFT followed the lowest if it came within about 0.6 eV of the hops. Every energy here is DFT's, but which sites a saddle joins, and the stability of each point in other directions, rest on that corrected potential. An exchange that DFT didn't follow can still end far below the adatom's lowest site.", "left_out": "The energies have no zero-point or thermal part, and no spin–orbit coupling. The cell is neutral, and the surface has no defects but those named."}, "known_errors": ["Against 5 measured barriers along steps, r²SCAN+rVV10's median error is 35% (0.27 eV), and against 10 measured Ehrlich–Schwoebel barriers it is 0.15 eV (120% of their mean size), with 0.68 eV the worst. PBEsol's are 39% and 136%, and RPBE's 30% and 98%. Always guessing the median measured value would err by 18% and 0.05 eV (44%), so both miss our marks. It was noticed afterwards that one measured descent probably counts from a trap at the step's brink. Counted so, r²SCAN+rVV10's median error falls to 0.10 eV (85%), which still misses. Real steps have kinks, at which descent can be easier. On flat faces, mostly of metals, r²SCAN+rVV10's barriers have a median error of 26% against 87 measurements, which misses our mark of 20%.", "Against 26 measured adsorption energies of metal atoms, nearly all on metals, r²SCAN+rVV10's median error is 26% (0.53 eV; always guessing the measured median gives 15%), and it binds too strongly in 21. That misses our mark of 10%.", "A harder search from other starts, begun on another potential, was made for 7 random cases of this sort (1 slower one had not ended, and may do worse). It changed none of 27 barriers by over 0.03 eV, and 1 more had a value in only one of the searches. Rearranged structures are only met by chance, and it met one over 0.1 eV below the usual search's lowest in none of those cases.", "In 4 random cases at steps, one more layer with a finer k-mesh and more vacuum changed barriers by a mean of 0.02 eV (4% of their mean size) and at most 0.05 eV, and adsorption energies by a mean of 0.01 eV (1% or less of their mean size) and at most 0.01 eV. It changed one case's Ehrlich–Schwoebel barriers by more, from +0.09 to -0.06 eV by a hop, and from -0.07 to -0.16 by exchange. Wider terraces weren't tried. "], "meanings": "An adsorption energy is from the clean slab and the free atom, and is negative where the atom binds. The terrace's hop runs along the step, between the first and second rows behind the edge's own. A barrier for descending counts from the lowest site at the brink, or from the terrace's if the brink has none. An Ehrlich–Schwoebel barrier is the descent's saddle less that of the terrace's hop. In an exchange the adatom takes the place of an atom of the edge, and pushes it out to the step's foot. Exchange on the terrace and along the foot isn't covered, though on some (100) faces it is the terrace's easier move.", "energies_eV": {"barrier for hopping on the terrace": {"RPBE": 0.223, "r²SCAN+rVV10": 0.284}, "barrier for hopping along the step's foot": {"RPBE": 0.157, "r²SCAN+rVV10": 0.203}, "energy at the step's foot, from the terrace": {"RPBE": -0.457, "r²SCAN+rVV10": -0.68}, "adsorption energy at the step's foot": {"RPBE": -2.052, "r²SCAN+rVV10": -2.702}}, "not_found": ["RPBE has no barrier for descending by a hop, as it didn't converge on the starting site."], "rates_per_second": {"about": "At 25, 100, 250 and 400 °C, for crossing one copy of that saddle from the site that its barrier counts from, by transition-state theory with no tunnelling or recrossing. Every method takes RPBE's prefactors, which treat the adatom alone, on a held slab, as a quantum harmonic oscillator. The prefactors haven't been checked against measurements, and an error of 0.1 eV in a barrier changes a rate 49-fold at 25 °C and 5.6-fold at 400 °C.", "hopping on the terrace": {"prefactor": "3.7e12, 3.7e12, 3.7e12, 3.7e12 (from vibrations of 3.5, 3.5 and 6.6 THz at the site, and 3.3 and 6.7 THz across the saddle)", "RPBE": "6.3e8, 3.6e9, 2.6e10, 7.9e10", "r²SCAN+rVV10": "5.9e7, 5.4e8, 6.8e9, 2.7e10"}, "hopping along the step's foot": {"prefactor": "3.2e12, 3.2e12, 3.2e12, 3.2e12 (from vibrations of 3.1, 5.4 and 6.8 THz at the site, and 5.0 and 7.1 THz across the saddle)", "RPBE": "7.1e9, 2.4e10, 9.8e10, 2.1e11", "r²SCAN+rVV10": "1.2e9, 5.8e9, 3.5e10, 9.6e10"}}, "sites_and_saddles_in_RPBE": {"terrace site": {"nearest_neighbours_A": "2 Co at 2.67, 2 Co at 2.69", "distance_beyond_the_edge's_row_A": -3.7, "height_over_the_edge's_row_A": 2.05, "most_displaced_atom_of_the_slab": "Co, by 0.03 Å", "adatom's_Bader_charge_e": 1.04, "adatom's_Hirshfeld_moment_muB_along_the_top_layer's": -0.07, "change_in_the_work_function_eV": -0.47, "atoms_around_the_adatom_A": "Mg 0.00 0.00 0.00; Co -1.27 1.52 -1.79; Co 1.27 1.52 -1.79; Co -1.26 -0.97 -2.17; Co 1.26 -0.97 -2.17; Co 0.00 0.54 -3.70"}, "saddle on the terrace": {"energy_over_the_terrace_site_eV": 0.223, "nearest_neighbours_A": "1 Co at 2.54, 1 Co at 2.55", "distance_beyond_the_edge's_row_A": -3.72, "height_over_the_edge's_row_A": 2.19, "most_displaced_atom_of_the_slab": "Co, by 0.07 Å", "adatom's_Bader_charge_e": 0.92, "adatom's_Hirshfeld_moment_muB_along_the_top_layer's": 0.02, "change_in_the_work_function_eV": -0.5, "adatom's_rough_share_of_the_motion_along_the_path": 0.98, "atoms_around_the_adatom_A": "Mg 0.00 0.00 0.00; Co 0.00 -0.94 -2.36; Co 0.00 1.61 -1.98; Co -2.48 1.56 -1.90; Co -2.48 -0.92 -2.28; Co 2.48 -0.92 -2.28; Co 2.48 1.55 -1.90; Co -1.27 0.59 -3.85; Co 1.27 0.59 -3.85"}, "site at the step's foot": {"energy_over_the_terrace_site_eV": -0.457, "nearest_neighbours_A": "1 Co at 2.66, 1 Co at 2.68, 1 Co at 2.70, 1 Co at 2.72, 1 Co at 2.74", "distance_beyond_the_edge's_row_A": 2.59, "height_over_the_edge's_row_A": 0.35, "most_displaced_atom_of_the_slab": "Co, by 0.05 Å", "adatom's_Bader_charge_e": 1.22, "adatom's_Hirshfeld_moment_muB_along_the_top_layer's": -0.1, "change_in_the_work_function_eV": -0.32, "atoms_around_the_adatom_A": "Mg 0.00 0.00 0.00; Co -0.02 -2.55 -0.74; Co 1.25 -0.96 -2.17; Co -1.30 -0.95 -2.16; Co 1.23 1.55 -1.87; Co -1.28 1.56 -1.86; Co 2.47 -2.48 -0.73; Co -2.52 -2.49 -0.73; Co -0.03 0.56 -3.76"}, "saddle along the step's foot": {"energy_over_the_terrace_site_eV": -0.3, "nearest_neighbours_A": "1 Co at 2.54, 1 Co at 2.61, 2 Co at 2.83", "distance_beyond_the_edge's_row_A": 2.52, "height_over_the_edge's_row_A": 0.47, "most_displaced_atom_of_the_slab": "Co, by 0.11 Å", "adatom's_Bader_charge_e": 1.17, "adatom's_Hirshfeld_moment_muB_along_the_top_layer's": -0.1, "change_in_the_work_function_eV": -0.32, "adatom's_rough_share_of_the_motion_along_the_path": 0.97, "atoms_around_the_adatom_A": "Mg 0.00 0.00 0.00; Co -0.01 -0.90 -2.38; Co -0.01 1.65 -2.02; Co 1.23 -2.40 -0.84; Co -1.24 -2.41 -0.84; Co 2.50 -0.84 -2.24; Co -2.51 -0.84 -2.24; Co 2.47 1.62 -1.95; Co -2.49 1.62 -1.95; Co 1.26 0.65 -3.87; Co -1.28 0.65 -3.87"}}, "clean_surface": {"work_function_eV": {"RPBE": 4.29, "r²SCAN+rVV10": 4.43}, "largest_Hirshfeld_moment_of_an_atom_muB": {"RPBE": 1.94, "r²SCAN+rVV10": 1.98}}, "free_atom": {"moment_muB": {"RPBE": 0.0, "r²SCAN+rVV10": 0.0}}, "run_times": ["r²SCAN+rVV10 relaxation of a bulk metal in the DFT code (1 atoms): 13 s on 8 vCPUs (AMD EPYC).", "r²SCAN+rVV10 relaxation of a clean slab (80 atoms): 1,008 s on 16 vCPUs (AMD EPYC).", "RPBE relaxation of a bulk metal in the DFT code (1 atoms): 6 s on 8 vCPUs (AMD EPYC).", "RPBE relaxation of a clean slab, 2 runs (80 atoms): 89 to 420 s each on 16 vCPUs (AMD EPYC, Intel Xeon).", "search for sites and paths on the learned potential PET-OMat-S v1.0.0 (81 atoms): 157 s on 8 vCPUs (Intel Xeon).", "RPBE single points that steer the search in the DFT code, 18 runs (81 atoms): 12 to 24 s each on one H100.", "search for sites and paths on the learned potential PET-OMat-S v1.0.0, corrected to the DFT points so far, 5 runs (81 atoms): 236 to 7,771 s each on 8 vCPUs (AMD EPYC, Intel Xeon).", "RPBE points that settle a minimum, and its search for lower states, in the DFT code, 18 runs (81 atoms): 31 to 91 s each on one H100.", "RPBE points that settle a saddle, and its search for lower states, in the DFT code, 19 runs (81 atoms): 33 to 207 s each on one H100.", "search for sites and paths on the learned potential PET-OMat-S v1.0.0, corrected to the DFT points so far, 7 runs (81 atoms): 1,365 to 4,835 s each on 16 vCPUs (Intel Xeon).", "RPBE single point of a clean slab, with the search for lower states, in the DFT code (80 atoms): 527 s on 16 vCPUs (Intel Xeon).", "RPBE states of a free atom in the DFT code (1 atoms): 7 s on 8 vCPUs (AMD EPYC).", "RPBE single points for the adatom's vibrations in the DFT code, 4 runs (81 atoms): 30 to 38 s each on one H100.", "r²SCAN+rVV10 single point of a clean slab, with the search for lower states, in the DFT code (80 atoms): 1,203 s on 16 vCPUs (AMD EPYC 9755).", "r²SCAN+rVV10 states of a free atom in the DFT code (1 atoms): 47 s on 8 vCPUs (AMD EPYC).", "r²SCAN+rVV10 points that settle a minimum, and its search for lower states, in the DFT code, 2 runs (81 atoms): 81 to 116 s each on one H100.", "r²SCAN+rVV10 points that settle a saddle, and its search for lower states, in the DFT code, 2 runs (81 atoms): 68 to 70 s each on one H100."]}